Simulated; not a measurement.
{"formula": "Na4NiTeO6", "space_group": "P-1", "property": "infrared spectrum", "method": {"name": "r²SCAN+U (U = 2.4 eV on Ni), from the harmonic vibrations at Γ and the Born charges, with those charges from Berry phases, and with the electronic permittivity in HSE06", "program": "dft", "known_error": "In our tests of r²SCAN on 200 measured infrared and Raman lines of 41 crystals, half of the frequencies were within 1.6% and nine in ten within 7%, soft ones worst, but no intensity was compared with a measurement; none of those tests was on a magnet."}, "notes": ["In our tests HSE06's electronic permittivity was 5% below the measured one in MnO, and 7 to 25% below PBEsol+U's in four oxides.", "By symmetry, the optical modes are 33Ag, seen in Raman spectra alone; and 36Au, seen in infrared spectra alone.", "Only a few kinds of bond are examined in naming a mode's motion, so it may also stretch others.", "The lines are at their harmonic, transverse frequencies. Stability away from Γ wasn't calculated. Intensities are areas, averaged over directions and for a mole of the formula as it's written. A relative one has the largest as 100, and is null where symmetry forbids the line. Only the main shares of the kinetic energy are given.", "The values leave out spin–orbit coupling.", "The remaining notes are on the crystal's structure and ground state.", "In our tests on oxides of divalent Mn or Ni, the gap in r²SCAN with a U was mostly too narrow, by up to 1.8 eV.", "r²SCAN+U can choose the wrong magnetic order, or give one to a crystal that really has none."], "caution": "The crystal's structure or ground state is in some doubt; see the notes after the results.", "values": {"infrared_active_lines": 36, "strongest_line_cm-1": 401, "its_intensity_km_per_mol": 864, "total_intensity_km_per_mol": 4760, "highest_polar_longitudinal_frequency_cm-1": 700, "lines": [{"frequency_cm-1": 52, "symmetry": "Au", "relative_intensity": 7, "raman_active": false, "kinetic_energy": "Na 93%"}, {"frequency_cm-1": 104, "symmetry": "Ag", "relative_intensity": null, "raman_active": true, "kinetic_energy": "Te 50%, O 24%, Na 21%"}, {"frequency_cm-1": 119, "symmetry": "Ag", "relative_intensity": null, "raman_active": true, "kinetic_energy": "Te 46%, Na 25%, O 21%"}, {"frequency_cm-1": 120, "symmetry": "Au", "relative_intensity": 6, "raman_active": false, "kinetic_energy": "Na 90%"}, {"frequency_cm-1": 147, "symmetry": "Au", "relative_intensity": 1, "raman_active": false, "kinetic_energy": "Na 56%, Ni 22%, O 19%"}, {"frequency_cm-1": 158, "symmetry": "Au", "relative_intensity": 2, "raman_active": false, "kinetic_energy": "Na 66%, Ni 18%"}, {"frequency_cm-1": 160, "symmetry": "Au", "relative_intensity": 3, "raman_active": false, "kinetic_energy": "Na 74%"}, {"frequency_cm-1": 164, "symmetry": "Ag", "relative_intensity": null, "raman_active": true, "kinetic_energy": "Na 56%, Te 25%"}, {"frequency_cm-1": 174, "symmetry": "Ag", "relative_intensity": null, "raman_active": true, "kinetic_energy": "Na 69%, Te 18%"}, {"frequency_cm-1": 175, "symmetry": "Au", "relative_intensity": 5, "raman_active": false, "kinetic_energy": "Na 78%"}, {"frequency_cm-1": 182, "symmetry": "Ag", "relative_intensity": null, "raman_active": true, "kinetic_energy": "Na 42%, Te 35%, Ni 16%"}, {"frequency_cm-1": 190, "symmetry": "Ag", "relative_intensity": null, "raman_active": true, "kinetic_energy": "Ni 69%, Na 21%"}, {"frequency_cm-1": 196, "symmetry": "Au", "relative_intensity": 3, "raman_active": false, "kinetic_energy": "Na 74%, Ni 18%"}, {"frequency_cm-1": 198, "symmetry": "Ag", "relative_intensity": null, "raman_active": true, "kinetic_energy": "Na 84%"}, {"frequency_cm-1": 208, "symmetry": "Au", "relative_intensity": 2, "raman_active": false, "kinetic_energy": "Na 63%, Ni 25%"}, {"frequency_cm-1": 209, "symmetry": "Ag", "relative_intensity": null, "raman_active": true, "kinetic_energy": "Na 61%, Ni 26%"}, {"frequency_cm-1": 216, "symmetry": "Au", "relative_intensity": 0, "raman_active": false, "kinetic_energy": "Na 67%, Ni 18%"}, {"frequency_cm-1": 219, "symmetry": "Ag", "relative_intensity": null, "raman_active": true, "kinetic_energy": "Na 46%, Ni 45%"}, {"frequency_cm-1": 225, "symmetry": "Ag", "relative_intensity": null, "raman_active": true, "kinetic_energy": "Na 78%"}, {"frequency_cm-1": 228, "symmetry": "Au", "relative_intensity": 2, "raman_active": false, "kinetic_energy": "Na 81%"}, {"frequency_cm-1": 230, "symmetry": "Au", "relative_intensity": 1, "raman_active": false, "kinetic_energy": "Na 73%, Ni 16%"}, {"frequency_cm-1": 240, "symmetry": "Au", "relative_intensity": 0, "raman_active": false, "kinetic_energy": "Na 80%"}, {"frequency_cm-1": 250, "symmetry": "Ag", "relative_intensity": null, "raman_active": true, "kinetic_energy": "Na 81%, O 17%"}, {"frequency_cm-1": 254, "symmetry": "Au", "relative_intensity": 2, "raman_active": false, "kinetic_energy": "Na 69%, Ni 18%"}, {"frequency_cm-1": 258, "symmetry": "Ag", "relative_intensity": null, "raman_active": true, "kinetic_energy": "Ni 63%, Na 25%"}, {"frequency_cm-1": 260, "symmetry": "Au", "relative_intensity": 0, "raman_active": false, "kinetic_energy": "Na 76%, O 17%"}, {"frequency_cm-1": 260, "symmetry": "Ag", "relative_intensity": null, "raman_active": true, "kinetic_energy": "Na 66%, O 18%"}, {"frequency_cm-1": 270, "symmetry": "Ag", "relative_intensity": null, "raman_active": true, "kinetic_energy": "Na 69%, O 17%"}, {"frequency_cm-1": 278, "symmetry": "Au", "relative_intensity": 20, "raman_active": false, "kinetic_energy": "Na 41%, Ni 23%, Te 21%"}, {"frequency_cm-1": 278, "symmetry": "Au", "relative_intensity": 16, "raman_active": false, "kinetic_energy": "Na 53%, Ni 21%, Te 18%"}, {"frequency_cm-1": 288, "symmetry": "Au", "relative_intensity": 9, "raman_active": false, "kinetic_energy": "Na 74%, O 21%"}, {"frequency_cm-1": 292, "symmetry": "Ag", "relative_intensity": null, "raman_active": true, "kinetic_energy": "Na 62%, O 23%"}, {"frequency_cm-1": 293, "symmetry": "Au", "relative_intensity": 15, "raman_active": false, "kinetic_energy": "Na 66%, O 29%"}, {"frequency_cm-1": 305, "symmetry": "Au", "relative_intensity": 4, "raman_active": false, "kinetic_energy": "O 72%, Na 23%"}, {"frequency_cm-1": 312, "symmetry": "Ag", "relative_intensity": null, "raman_active": true, "kinetic_energy": "O 70%, Na 29%"}, {"frequency_cm-1": 314, "symmetry": "Ag", "relative_intensity": null, "raman_active": true, "kinetic_energy": "O 84%"}, {"frequency_cm-1": 317, "symmetry": "Au", "relative_intensity": 6, "raman_active": false, "kinetic_energy": "O 66%, Na 30%"}, {"frequency_cm-1": 326, "symmetry": "Ag", "relative_intensity": null, "raman_active": true, "kinetic_energy": "O 72%, Na 25%"}, {"frequency_cm-1": 337, "symmetry": "Au", "relative_intensity": 7, "raman_active": false, "kinetic_energy": "O 81%, Na 17%"}, {"frequency_cm-1": 365, "symmetry": "Au", "relative_intensity": 10, "raman_active": false, "kinetic_energy": "O 91%"}, {"frequency_cm-1": 368, "symmetry": "Ag", "relative_intensity": null, "raman_active": true, "kinetic_energy": "O 93%"}, {"frequency_cm-1": 376, "symmetry": "Ag", "relative_intensity": null, "raman_active": true, "kinetic_energy": "O 90%"}, {"frequency_cm-1": 382, "symmetry": "Au", "relative_intensity": 19, "raman_active": false, "kinetic_energy": "O 59%, Na 32%"}, {"frequency_cm-1": 386, "symmetry": "Ag", "relative_intensity": null, "raman_active": true, "kinetic_energy": "O 94%"}, {"frequency_cm-1": 401, "symmetry": "Au", "relative_intensity": 100, "raman_active": false, "kinetic_energy": "O 77%, Te 17%"}, {"frequency_cm-1": 411, "symmetry": "Au", "relative_intensity": 23, "raman_active": false, "kinetic_energy": "O 91%"}, {"frequency_cm-1": 420, "symmetry": "Au", "relative_intensity": 71, "raman_active": false, "kinetic_energy": "O 80%"}, {"frequency_cm-1": 422, "symmetry": "Ag", "relative_intensity": null, "raman_active": true, "kinetic_energy": "O 75%, Te 19%"}, {"frequency_cm-1": 447, "symmetry": "Au", "relative_intensity": 30, "raman_active": false, "kinetic_energy": "O 84%"}, {"frequency_cm-1": 449, "symmetry": "Ag", "relative_intensity": null, "raman_active": true, "kinetic_energy": "O 83%, Te 15%"}, {"frequency_cm-1": 460, "symmetry": "Au", "relative_intensity": 26, "raman_active": false, "kinetic_energy": "O 82%"}, {"frequency_cm-1": 462, "symmetry": "Ag", "relative_intensity": null, "raman_active": true, "kinetic_energy": "O 97%"}, {"frequency_cm-1": 467, "symmetry": "Au", "relative_intensity": 8, "raman_active": false, "kinetic_energy": "O 92%"}, {"frequency_cm-1": 467, "symmetry": "Ag", "relative_intensity": null, "raman_active": true, "kinetic_energy": "O 98%"}, {"frequency_cm-1": 477, "symmetry": "Ag", "relative_intensity": null, "raman_active": true, "kinetic_energy": "O 95%"}, {"frequency_cm-1": 495, "symmetry": "Au", "relative_intensity": 0, "raman_active": false, "kinetic_energy": "O 97%"}, {"frequency_cm-1": 509, "symmetry": "Ag", "relative_intensity": null, "raman_active": true, "kinetic_energy": "O 98%", "motion": "stretches Te–O"}, {"frequency_cm-1": 517, "symmetry": "Ag", "relative_intensity": null, "raman_active": true, "kinetic_energy": "O 96%"}, {"frequency_cm-1": 525, "symmetry": "Ag", "relative_intensity": null, "raman_active": true, "kinetic_energy": "O 98%", "motion": "stretches Te–O"}, {"frequency_cm-1": 538, "symmetry": "Au", "relative_intensity": 13, "raman_active": false, "kinetic_energy": "O 94%", "motion": "stretches Te–O"}, {"frequency_cm-1": 558, "symmetry": "Au", "relative_intensity": 12, "raman_active": false, "kinetic_energy": "O 95%", "motion": "stretches Te–O"}, {"frequency_cm-1": 576, "symmetry": "Au", "relative_intensity": 44, "raman_active": false, "kinetic_energy": "O 92%", "motion": "stretches Te–O"}, {"frequency_cm-1": 578, "symmetry": "Ag", "relative_intensity": null, "raman_active": true, "kinetic_energy": "O 92%", "motion": "stretches Te–O"}, {"frequency_cm-1": 590, "symmetry": "Au", "relative_intensity": 24, "raman_active": false, "kinetic_energy": "O 95%", "motion": "stretches Te–O"}, {"frequency_cm-1": 615, "symmetry": "Ag", "relative_intensity": null, "raman_active": true, "kinetic_energy": "O 93%", "motion": "stretches Te–O"}, {"frequency_cm-1": 618, "symmetry": "Ag", "relative_intensity": null, "raman_active": true, "kinetic_energy": "O 90%", "motion": "stretches Te–O"}, {"frequency_cm-1": 627, "symmetry": "Au", "relative_intensity": 39, "raman_active": false, "kinetic_energy": "O 90%", "motion": "stretches Te–O"}, {"frequency_cm-1": 659, "symmetry": "Au", "relative_intensity": 17, "raman_active": false, "kinetic_energy": "O 96%", "motion": "stretches Te–O"}, {"frequency_cm-1": 678, "symmetry": "Ag", "relative_intensity": null, "raman_active": true, "kinetic_energy": "O 89%", "motion": "stretches Te–O"}]}, "structure": {"cell": {"a": 5.4, "b": 5.638, "c": 9.531, "alpha": 73.18, "beta": 89.73, "gamma": 80.6}, "sites": [["Na", "1a", 0, 0, 0], ["Na", "1f", 0.5, 0, 0.5], ["Na", "2i", 0.0072, 0.9938, 0.6568], ["Na", "2i", 0.2479, 0.4964, 0.9198], ["Na", "2i", 0.4802, 0.9944, 0.8307], ["Ni", "2i", 0.2499, 0.4973, 0.5827], ["Te", "2i", 0.2519, 0.5064, 0.2559], ["O", "2i", 0.0826, 0.287, 0.7678], ["O", "2i", 0.1272, 0.3041, 0.4441], ["O", "2i", 0.152, 0.288, 0.156], ["O", "2i", 0.3546, 0.7255, 0.08], ["O", "2i", 0.3747, 0.699, 0.3786], ["O", "2i", 0.4129, 0.7003, 0.6995]], "relaxed_in": "r²SCAN+U (U = 2.4 eV on Ni)", "starting_structure": "a measured one from the Crystallography Open Database"}, "ground_state": {"method": "r²SCAN+U", "program": "dft", "energy_above_hull_meV_per_atom": 0, "magnetic_order": "ferromagnetic", "kind_of_order_is_decided_in_this_method": false}, "notes_on_the_results": {"notes": ["The Born charges, as means over directions and each element's atoms, are 1.08 for Na, 1.75 for Ni, 4.39 for Te and −1.74 for O. A line's dipole needn't follow from the mean Born charges, since their principal values run from 0.68 to 1.39 for Na, from 0.96 to 2.42 for Ni and from −2.55 to −1.21 for O.", "The remaining notes are on the crystal's structure and ground state.", "The magnetic order is undecided, since the lowest states are too close to rank with confidence.", "The gap depends on the order: in r²SCAN+U and on the same k-points, another state, with opposed spins and no net moment, has a gap that is 0.07 eV wider."]}, "run_times": {"this_property": ["r²SCAN+U finite-difference Γ-point phonons with their ground state (24 atoms, 75 k-points, spin-polarised): 12 min on 16 vCPUs (AMD EPYC).", "r²SCAN+U single point with Berry-phase polarisation, 73 runs (24 atoms, 90 k-points, spin-polarised): 20 s to 2.0 min each on 16 vCPUs, summing to 58 min.", "HSE06 single point (24 atoms, 24 k-points, spin-polarised): 32 s on 16 vCPUs (AMD EPYC).", "HSE06 DFPT permittivity and Born charges with their ground state (24 atoms, 24 k-points, further k-points of its own for the field's response, spin-polarised): 22 min on 32 vCPUs (Intel Xeon).", "Together these used 31 vCPU-hours."]}}